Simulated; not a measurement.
{"step": "CH3C(O)2CHC(C)O* → CH3C(CH)(O)O* + CCO*", "face": "Ru(10-11)", "about": "Part of a network of reactions for the thermal atomic layer deposition of Ru on itself. The slab was cut from the crystal at rev-vdW-DF2's lattice (a = 2.711, c = 4.276 Å), and is 6.5 Å thick, with its lowest 50% of atoms held. In rev-vdW-DF2 its surface energy is 10% above that of the lowest face that was tried, (0001). In rev-vdW-DF2's tests of this slab with Cl, CO and an adatom, a finer k-mesh than the energies' moved an energy of adsorption by up to 0.02 eV (1.0%), a wider cell (where the site was the same) by 0.008 eV (0.4%), and more held layers by 0.09 eV (4.8%), where the percentages are of those energies' mean size.", "method": "Plane-wave PAW DFT in our DFT code. rev-vdW-DF2 made the structures and vibrations, from starts that learned potentials proposed, and r²SCAN+rVV10, optB88-vdW and RPBE are single points on those structures. optB88-vdW is close kin to rev-vdW-DF2, so their agreement shows little, and RPBE has no dispersion, so it binds large fragments too weakly. A star marks what is adsorbed. Each fragment is alone in its cell on a clean face, where a film that grows is crowded and rough. Energies are electronic, with no zero-point energy unless they say so. The slab is Ru56, with its lowest 28 atoms held, in a cell of 0.93 nm² by 25 Å, with a dipole correction. Its k-mesh is 2×2 shifted for structures and 3×3 for energies, which are extrapolated from a Gaussian smearing of 0.2 eV. Each energy had a search for lower electronic states. rev-vdW-DF2's also tested for a magnet, and the other methods have spin only where it found one. Wavenumbers are with the slab held still, so by the reduced mass the stretch of a bond to one of its atoms is too low, by up to about half where that atom is much the lighter. Reactants and products are each at their lowest found, and apart, from runs that aren't among those timed here. Atoms count as bonded within 1.22 times the sum of their covalent radii plus 0.1 Å, and hollows of different stacking aren't told apart.", "search": "The learned potential PET-MAD began 18 scans and 40 guesses with the bonds half made, and refined the lowest, which it also tried at 24 other places. Another learned potential climbed from 32 copies of the lowest tops. DFT tried 2 of the lowest paths, and a lower one may exist. Moves between sites and conformers are taken to be faster than the step. One calculator jumped between all these structures, which is the likely cause of any warning on its trajectory's energy.", "known_errors": ["Against 15 barriers of small molecules on Ru, Rh, Ir and NiAl, derived from measurements (three are those of functionals that match molecular beams, one of them RPBE), the mean absolute error was 0.41 eV (46% of the mean size) in rev-vdW-DF2, 0.50 (55%) in r²SCAN+rVV10, 0.35 (39%) in optB88-vdW and 0.16 (18%) in RPBE. On average rev-vdW-DF2 put the 7 from the gas 0.56 eV (77%) too low, the 5 splittings on the surface 0.29 eV (31%) too low and the 3 recombinations 0.28 eV (22%) too high. In rev-vdW-DF2, 29 differences between them of over 0.2 eV (0.87 on average) were 58% off, and 86% had the right sign. So rev-vdW-DF2 missed our pass mark (0.2 eV and 25%, with differences under 50% off and 85% right in sign). RPBE met it. Trends between faces are barely tested. No measured case had a halogen, a precursor or a large ligand, or was on Mo or a silicide.", "A random 162 steps were searched again on PET-MAD alone, about three times as hard and from another seed. In rev-vdW-DF2 its top was over 0.1 eV lower (about 14% of a typical barrier) in 24, and that much higher in 11. Only 10 of the lower ones were converged saddles that lead to the products, and those were at most 0.5 eV lower.", "As a test of the program alone, VASP made r²SCAN+rVV10 single points on the same structures for 1099 steps of smaller fragments without spin. Its barriers differed from our DFT code's by a mean 0.004 eV (0.6% of their mean size), and by at most 0.03."], "outcome": "The top is a saddle that was converged on DFT's forces, with a negative curvature along its mode. DFT relaxations from its two sides gave the structures before and after it. Those could stop at 0.05 eV/Å, so either may be a shelf and no true minimum.", "top_above_the_reactants_eV": {"rev-vdW-DF2": 1.18, "r²SCAN+rVV10": 1.32, "optB88-vdW": 1.13, "RPBE": 0.95, "range": "0.37 eV, 32% of their mean size (0.19 eV without RPBE)"}, "reaction_energy_eV": {"rev-vdW-DF2": -0.1, "r²SCAN+rVV10": -0.06, "optB88-vdW": -0.14, "RPBE": -0.46, "range": "0.40 eV, 211% of their mean size (0.08 eV without RPBE)", "signs": "agree"}, "rates": {"about": "By transition-state theory, at kT/h over the highest in free energy of the top and the two sides, with no tunnelling, diffusion or count of equivalent paths. Where two fragments meet, a constant is per site, and is to be multiplied by both coverages. The adsorbate's atoms vibrate harmonically on a rigid slab, with imaginary modes and those under 50 cm⁻¹ raised to that, which understates the entropy of what is loosely bound.", "°C": [200, 300, 400], "forward": {"rev-vdW-DF2_zero_point_change_to_the_top_eV": -0.08, "rev-vdW-DF2_prefactor_over_the_top_at_300_°C_per_s": "6.2e+13", "log10_rate_constant_per_s": {"rev-vdW-DF2": [2.0, 4.2, 5.7], "r²SCAN+rVV10": [0.5, 2.9, 4.6], "optB88-vdW": [2.5, 4.6, 6.0], "RPBE": [4.4, 6.1, 7.4], "range": [3.9, 3.2, 2.8], "range_without_RPBE": [2.0, 1.7, 1.4]}}, "backward": {"rev-vdW-DF2_zero_point_change_to_the_top_eV": -0.02, "rev-vdW-DF2_prefactor_over_the_top_at_300_°C_per_s": "2.0e+12", "log10_rate_constant_per_s": {"rev-vdW-DF2": [-1.1, 1.3, 2.9], "r²SCAN+rVV10": [-2.2, 0.3, 2.1], "optB88-vdW": [-1.1, 1.3, 2.9], "RPBE": [-2.6, 0.1, 1.9], "range": [1.5, 1.2, 1.0], "range_without_RPBE": [1.1, 1.0, 0.8]}}}, "in_rev-vdW-DF2": {"apart": {"CH3C(O)2CHC(C)O*": "C to 4 Ru; C to 1 Ru (×2); O to 2 Ru (×3)", "CH3C(CH)(O)O*": "C to 3 Ru; O to 2 Ru (×2)", "CCO*": "C to 4 Ru"}, "along_the_path": {"before": {"eV_against_the_top_on_the_structures_mesh": -0.82, "parting_C2–C4_Å": 1.54, "bonded": "C to 4 Ru; C to 1 Ru; O to 2 Ru (×2)"}, "top": {"eV_against_the_top_on_the_structures_mesh": 0.0, "parting_C2–C4_Å": 2.1, "bonded": "C to 4 Ru; C to 2 Ru; O to 2 Ru (×2)"}, "after": {"eV_against_the_top_on_the_structures_mesh": -0.68, "parting_C2–C4_Å": 3.16, "bonded": "C to 4 Ru; C to 3 Ru; O to 2 Ru (×2)"}}, "at_the_top": {"bonds_to_the_slab_Å": {"C1–Ru(s)": [2.13, 2.15, 2.15, 2.16], "C4–Ru(s)": [2.08, 2.54], "O11–Ru(s)": [2.08, 2.1], "O12–Ru(s)": [2.09, 2.1]}, "own_bonds_Å": {"C1–C2": 1.41, "C2–O3": 1.18, "C4–C6": 1.52, "C6–C7": 1.51, "C6–O11": 1.46, "C6–O12": 1.45}, "bader_charge_e": -1.79, "bader_charges_e": {"C1": -0.49, "C2": 0.97, "O3": -1.07, "C4": -0.34, "C6": 0.82, "C7": 0.03, "O11": -0.91, "O12": -0.94}, "work_function_eV": {"clean": 5.2, "with_it": 4.98}, "d_band_centre_of_the_bonded_atoms_when_clean_eV": -1.38, "largest_move_of_a_slab_atom_Å": 0.2, "wavenumbers_cm-1": "482i 67 103 150 187 214 245 261 290 338 351 375 439 482 523 537 577 604 630 717 764 802 878 1007 1024 1048 1129 1204 1355 1423 1424 1849 2954 2960 3035 3047", "structure_Å": "C1 0.00 0.00 0.90; C2 0.50 0.39 2.16; O3 0.73 0.13 3.29; C4 1.19 2.30 1.62; H5 2.05 2.27 2.32; C6 0.04 3.15 2.14; C7 -0.02 3.35 3.64; H8 0.90 3.84 3.98; H9 -0.88 3.99 3.88; H10 -0.12 2.39 4.15; O11 0.11 4.46 1.50; O12 -1.24 2.67 1.66; Ru(s) 1.22 1.37 -0.24; Ru(s) 1.24 -1.32 -0.25; Ru(s) -1.46 1.32 0.08; Ru(s) -1.41 -1.38 0.04; Ru(s) 1.26 4.07 -0.19; Ru(s) -1.49 4.14 0.17"}}, "run_times": ["a search for a fragment's poses with the learned potential PET-MAD (68 atoms): 619 s on 16 vCPUs (Intel Xeon).", "a search for a step's saddles with the learned potential PET-MAD (68 atoms): 1,007 s on 16 vCPUs (AMD EPYC).", "rev-vdW-DF2 search for a saddle and its ends in our DFT code, with the learned potential PET-MAD choosing the steps (68 atoms): 439 s on 16 vCPUs (AMD EPYC).", "rev-vdW-DF2 relaxation of a slab in our DFT code (56 atoms): 27 s on 16 vCPUs (AMD EPYC).", "rev-vdW-DF2 single point on a slab in our DFT code, with a search for lower electronic states, 3 runs (56 to 68 atoms): 19 to 444 s each on 16 vCPUs (AMD EPYC, Intel Xeon).", "r²SCAN+rVV10 single point on a slab in our DFT code, with a search for lower electronic states, 2 runs (56 to 68 atoms): 107 to 150 s each on 16 vCPUs (AMD EPYC).", "optB88-vdW single point on a slab in our DFT code, with a search for lower electronic states, 2 runs (56 to 68 atoms): 68 to 87 s each on 16 vCPUs (Intel Xeon).", "RPBE single point on a slab in our DFT code, with a search for lower electronic states, 2 runs (56 to 68 atoms): 29 to 72 s each on 16 vCPUs (AMD EPYC, Intel Xeon).", "searches for saddles and their ends with a learned potential, and not DFT (68 atoms): 19 s on one shared H100.", "rev-vdW-DF2 force constants of an adsorbate by finite differences in our DFT code, 2 runs (68 atoms): 395 to 1,771 s each on 16 vCPUs (AMD EPYC, Intel Xeon)."]}